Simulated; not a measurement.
{"formula": "Ni2PdNpO8", "space_group": "Cmmm", "property": "Bader charges", "method": {"name": "r²SCAN+U (U = 2.4 eV on Ni and 1 eV on Np), with Bader's analysis of the density", "program": "our DFT code", "known_error": "In our tests on over 100 crystals, our DFT code's and VASP's mean charges of an element differed by 0.01 e in the median, and by about 0.3 e at most, in perchlorates, where our DFT code's match a calculation with all the electrons."}, "notes": ["Sites are numbered by element in the order of the structure's list, and are given only where an element's atoms differ by 0.05 e or more.", "A Bader charge is not an oxidation state: in a salt it's usually smaller, and in an alloy it also counts how the atoms share the space.", "Our own script averages the atoms' charges, and gives any maximum of the density on a bond between two like atoms of a non-metal or metalloid to those atoms.", "Electrons between the atoms, as in an electride, count as an atom's unless the density has a maximum there.", "The values leave out spin–orbit coupling.", "The remaining notes are on the crystal's structure and ground state.", "The ground state's moments on neptunium are the spins alone, without the orbital moments that spin–orbit coupling brings. The real moments on neptunium, and their order, may be quite different, or they may vanish.", "r²SCAN+U can choose the wrong magnetic order, or give one to a crystal that really has none."], "caution": "The crystal's structure or ground state is in some doubt; see the notes after the results.", "structure": {"cell": {"a": 6.425, "b": 6.699, "c": 6.182}, "sites": [["Ni", "4k", 0, 0, 0.2415], ["Pd", "2b", 0.5, 0, 0], ["Np", "2c", 0.5, 0, 0.5], ["O", "4g", 0.1972, 0, 0], ["O", "4h", 0.1873, 0, 0.5], ["O", "8n", 0, 0.3016, 0.2424]], "relaxed_in": "r²SCAN+U (U = 2.4 eV on Ni and 1 eV on Np)", "starting_structure": "a calculated one from the Alexandria database"}, "values": {"mean_charges_e": {"Ni": 1.47, "Pd": 1.61, "Np": 2.85, "O": -0.93}, "charges_of_unlike_sites_e": {"O1": -0.81, "O2": -1.01, "O3": -0.94}, "mean_basin_volumes_Å3": {"Ni": 8.1, "Pd": 10.7, "Np": 13.7, "O": 11.6}}, "ground_state": {"method": "r²SCAN+U", "program": "our DFT code", "energy_above_hull_meV_per_atom": 96, "magnetic_order": "ferromagnetic"}, "notes_on_the_results": {"notes": ["The remaining notes are on the crystal's structure and ground state.", "The crystal comes out as a metal with its U, which suits insulators: a U favours moments, and an order of charges or orbitals that would open a gap can be missed."]}, "run_times": {"this_property": ["Our DFT code, r²SCAN+U single point with Bader charges (12 atoms, 640 k-points, spin-polarised): 31 s on 16 vCPUs (AMD EPYC)."]}}